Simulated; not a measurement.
{"formula": "Ba2NdSbO6", "space_group": "R-3", "property": "point defect", "of": {"defect": "Zr on Nd's site"}, "method": {"name": "r²SCAN supercell at one k-point, searched from several starting structures in PBEsol, corrected for its size, and set against HSE06's band edges", "program": "VASP 6.6.1, with our DFT code for the band edges and the permittivity, and pydefect 0.10.1 for the correction"}, "notes": ["Charges from +1 to −3 were calculated, in a supercell of 60 atoms whose images lie 10.5 Å apart. There, at one mean-value k-point, away from Γ, VASP relaxed 17 defect structures with PBEsol, and then, with r²SCAN, the best at each charge that the defect held. A relaxation stops, often at its first step in the second functional, once it is predicted to gain under 4 meV more in the first or 8 meV in the second, and that gain is counted. One that runs out of steps may have up to 50 meV left. The size correction (after Kumagai and Oba) uses a static permittivity of 21 to 26 by axis.", "Where Zr has a partly filled d or f shell, its levels are less sure, since r²SCAN misplaces such a shell.", "Each charge's spin was chosen at a k-point that splits degenerate levels, and in PBEsol unless another came close there, so a higher one may be the true one. Only the nearest neighbours are listed, so longer bonds may be left out. HSE06 often makes so wide a gap too narrow, by a few tenths of an eV or, in the widest, by over 2 eV, so levels may lie further from one edge or both than is given, and one just inside the true gap may be missed. The edges' error also passes into the formation energies of charged states, and of those with a shallow or localised carrier.", "The remaining notes are on the crystal's structure and ground state.", "Nd is calculated as trivalent, with its 4f electrons held in the core, so their moment and levels are left out. Its PAW file is pslibrary's, regenerated with an added f projector that was set by agreement with VASP.", "The gap in r²SCAN is usually too narrow, but the 4f levels that are left out, above all Pr's and Tb's, can really lie inside a wide gap, and make the real one narrower still.", "The ground state's values with spin–orbit coupling are our DFT code's without it, plus the changes that VASP finds in r²SCAN, since our DFT code can't add it with our PAW files that hold 4f electrons in the core."], "caution": "Some of these results are doubtful; see the notes after them.", "structure": {"cell": {"a": 6.087, "c": 14.798}, "sites": [["Ba", "6c", 0, 0, 0.251], ["Nd", "3a", 0, 0, 0], ["Sb", "3b", 0, 0, 0.5], ["O", "18f", 0.0273, 0.4727, 0.2443]], "relaxed_in": "r²SCAN", "starting_structure": "a calculated one from the Materials Project"}, "values": {"host_band_gap_eV": 5.73, "stable_charges": [1, 0], "further_charges_may_be_stable": true, "transition_levels": [{"charges": "+1/0", "above_valence_band_eV": null, "below_conduction_band_eV": null}], "formation_energy_with_fermi_level_at_valence_band_top_eV": {"+1": -2.86, "0": null}, "formation_energy_with_fermi_level_in_mid_gap_eV": 0.0, "growth_for_these_energies": {"favours_the_defect": "most", "chemical_potentials_from_elements_at_0_K_eV": {"Zr": -6.48, "Nd": -5.57}, "in_equilibrium_with": ["elemental Sb", "solid BaZrO₃ from the Materials Project", "solid Ba₈Zr₃Sb₄O₂₄ from the Materials Project"]}, "unpaired_electrons_outside_4f_shells": {"+1": 0, "0": 1}}, "ground_state": {"method": "r²SCAN", "program": "our DFT code", "energy_above_hull_meV_per_atom": 0, "magnetic_order_without_4f_moments": "none"}, "notes_on_the_results": {"notes": ["Aligned by the mean electrostatic potential, HSE06's valence-band top lies 0.78 eV below r²SCAN's, and its conduction-band bottom 0.20 eV above r²SCAN's, whose gap is 4.75 eV with the supercell's settings. These values leave out spin–orbit coupling, which hardly changes the ground state's gap. The 4f electrons of Nd are held in the core, so any band edge, level or trapping that they would bring is left out. Unless it is said below, a deep level stays put while those edges move, so its depth changes by that edge's shift.", "At a charge of +1, it has 6 O at 2.15 Å, where Nd had 6 O at 2.33 Å. At a charge of −3, it has 6 O at 1.94 to 2.23 Å, where Nd had 6 O at 2.33 Å, and 4 O atoms have moved 0.6 to 0.7 Å off their sites. At a charge of 0 the defect has the localised electron. 31% of its orbital is on one Sb, with 51% in all on five O nearby. The Sb's 6 bonds to O, of 1.98 to 2.11 Å, lengthen by between 0.00 and 0.35 Å.", "At a charge of −1 it or the atoms near it can rearrange, but the best such structure that was found misses being stable by 0.03 eV where it comes nearest: it has 6 O at 1.91 to 2.18 Å, where Nd had 6 O at 2.33 Å.", "The following capture's numbers are only for information, and aren't settled, since the energy of one of its two charges isn't. At a charge of 0 the defect can capture a hole from the valence-band top, which frees 4.37 eV. The atoms then move, by 3.1 amu^½ Å in mass-weighted distance, and give 1.62 eV to phonons, so the emission peaks at 2.75 eV. Of that relaxation, 0.35 eV is the correction for the cell's size, mostly for the ions' polarisation beyond it. The motion and its forces are only those within the cell. By the forces that set off that motion, the phonons' mean energy is 65 meV, and so the Huang–Rhys factor is 25. That makes the band 0.76 eV wide at half its height in the cold, and 0.83 eV at 300 K. The two states' parabolas cross 1.2 eV up, which is the classical barrier to capture without light. Any error in HSE06's gap passes into these energies.", "At a charge of 0 the electron is loosely trapped. In our tests such ones came out up to 1.1 eV deeper than in HSE06, so that charge's energy and levels aren't settled. Whether a charge more negative than 0 is stable isn't known, since that turns on an energy that this method can't give.", "These numbers aren't settled, and are only for information. With the Fermi level at the valence-band top, the formation energy came out at 1.50 eV at a charge of 0, 6.06 eV at −1, 11.08 eV at −2 and 15.09 eV at −3. A localised carrier's energy is from an orbital of the distorted cell without it, and moves with its band edge from r²SCAN to HSE06. Counted from the valence-band top, the runs put the level (+1/0) at 4.37 eV and the level (0/−3) at 4.53 eV.", "O₂ is taken as no richer than at 1000 K and 1 bar, and all else is at 0 K. With the Fermi level less than 2.86 eV above the valence-band top its energy is below zero, so it would form until it had pushed the Fermi level back."], "on_the_method": {"known_error": "Twenty donors' levels were 0.15 eV from measured ones on average, but the seven deeper than 0.1 eV were 0.4 off and the worst 1.4; formation energies were 0.5 eV off for Schottky and Frenkel pairs, nearly all in halides, and a like calculation of neutral oxygen vacancies was 0.8 eV off."}}, "run_times": {"this_property": ["Our DFT code, r²SCAN single point (10 atoms, 4×4×4 k-mesh): 4 s on 4 vCPUs (AMD EPYC).", "Our DFT code, HSE06 single point with band energies (10 atoms, 3×3×3 k-mesh, bands at 1 k-point): 17 s on 16 vCPUs (Intel Xeon).", "Our DFT code, r²SCAN single point with band energies (10 atoms, 5×5×5 k-mesh, bands at 4 k-points): 8 s on 4 vCPUs (Intel Xeon).", "Our DFT code, r²SCAN DFPT Γ-point phonons, permittivity and Born charges with their ground state (10 atoms, 4×4×4 k-mesh, 4×4×4 k-mesh for the field's response in a reduced basis, 8×8×8 k-mesh for the sum of the electric susceptibility): 2.8 min on 16 vCPUs (AMD EPYC).", "pydefect, finite-size charge corrections, 22 runs: 1 to 3 s each on 4 vCPUs (AMD EPYC), summing to 46 s.", "Its runs, timed or not, include those on the perfect crystal, and any on an element, but not those behind its hull of competing phases."]}}